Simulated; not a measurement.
{"molecule": "Hf(OMe)4(NMe3)", "what": "How tetramethoxo(trimethylamine)hafnium ionises, takes up an electron and breaks into ions, in the gas", "formula": "C7H21HfNO4", "ligands": {"OMe": "methoxo", "NMe3": "trimethylamine"}, "about": "Each species is calculated as one molecule in vacuum, in its lowest form found. Molecules are chosen to fill series, and some have never been made.", "series": ["The ions of Hf(NMe3)X4, in the gas", "The ions of Hf(OMe)4L (L neutral), in the gas", "Ions by the loss of X from Hf(NMe3)X4, in the gas", "Ions by the loss of OMe from Hf(OMe)4L (L neutral), in the gas", "Ions by the loss of NMe3 from Hf(NMe3)X4, in the gas", "Ions by the loss of L from Hf(OMe)4L (L neutral), in the gas"], "method": {"program": "PySCF 2.15.1, with density fitting. Our own code converges most of its orbitals, by direct minimisation, moves the atoms, and does some of its sums in a faster order.", "structures": "Relaxed in ωB97X-D3(BJ) and def2-TZVP (def2-SVP on C and H past 12 atoms), with core potentials beyond Kr, and with diffuse s and p functions for an anion. Differences of its forces gave the harmonic vibrations. Hirshfeld's charges and spins rest on spherical, spin-restricted Hartree–Fock atoms in their ground configurations, with fractional fillings.", "search": "A neutral's shapes, conformers and spins were searched with the learned potential OrbMol-v2, and then with DFT. Each ion was relaxed in its likely spins, first in def2-SVP, from the neutral's structure, from forms that the potential proposed and, with up to 8 atoms, from stretched and bent ones. It's the lowest form that any start reached, even if its bonds changed. Other isomers weren't searched for, and may lie lower. For Hf(OMe)4(NMe3)⁺ and Hf(OMe)3(NMe3)⁻, a low form with other bonds that the search had passed over was then tried in ωB97M-V. Whatever its spin, such a further form is given only if, with the shared terms, it's over 0.05 eV below the first in ωB97M-V, and below it in another functional too.", "energies": "Differences of single points on those structures, with all electrons and scalar relativity (X2C), in x2c-TZVPPall with diffuse s, p and d functions (on H, x2c-TZVPall with a diffuse s). Each electronic state is the lowest found in ωB97X-D3(BJ), and the other methods start from it. Open shells are unrestricted, and so is a singlet where that was found to lower it. The main method is ωB97M-V, whose VV10 term is added after convergence, and B2GP-PLYP is a double hybrid. Each species has the spin that is lowest in ωB97M-V, unless all three other functionals put another lower. PBE0, and r²SCAN more so, tend to spread a hole or an extra electron too widely, which makes such ions too stable. An anion counts only if it holds its electron, in ωB97M-V and at its own structure, since the energy of one that doesn't depends on the basis.", "shared_terms": "Every method's value includes the same spin–orbit shift, from two-component X2C with Boettger's screening, in a split-valence basis, with 30% exact and 70% non-collinear Slater exchange, whose spin part is scaled where a transition metal's spin would otherwise change. In tests that scaling itself lowered a state by up to 0.14 eV (2% of an ionisation energy), and which states had it isn't recorded. The shift can also miss much of a degenerate level's lowering, which matters most in small radicals of heavy metals. Adiabatic values and thresholds are for 0 K, with the same unscaled zero-point energies. Vertical ones have none. An affinity is positive where the anion lies below the neutral.", "neutrals_whose_search_was_refined_in_PBE0-D3(BJ)_in_dft": ["Hf(OMe)4(NMe3)", "OCH3", "Hf(OMe)4", "NMe3"]}, "checks_against_measurements": ["On 24 measured vertical ionisation energies of transition metals' compounds (d⁰ and d¹⁰ halides and oxides, metallocenes and two carbonyls), ωB97M-V is off by a mean of 0.22 eV (2.3%), which passes the limit of 5% that was set beforehand, as do its trends. It had no case like this one, so this counts as unchecked.", "On 23 measured adiabatic ionisation energies of transition metals' compounds (small oxides, carbonyls, Cp compounds and three monofluorides), ωB97M-V is off by a mean of 0.22 eV (2.9%), which passes the limit of 5% that was set beforehand, as do its trends. It had no case like this one, so this counts as unchecked.", "On 16 measured thresholds of dissociative ionisation (of halomethanes, three hydrides and three carbonyls), ωB97M-V is off by a mean of 0.25 eV (2.1%), which passes the limit of 3% that was set beforehand, as do its trends. It had no case like this one, so this counts as unchecked.", "Vertical affinities and the other thresholds have no check of their own."], "check_of_the_search": "120 of these molecules, of up to 25 atoms, were drawn at random and calculated again from other starts, with twice the search. Of 63 main-group ones, 59 kept their ionisation energies and adiabatic affinity within 0.05 eV (about 0.5% of an ionisation energy), and in 1 a value changed by over 0.2 eV or only one search found the ion. Of 57 with a transition metal, 54 kept their ionisation energies and adiabatic affinity within 0.05 eV (about 0.5% of an ionisation energy), and in none a value changed by over 0.2 eV or only one search found the ion.", "check_in_a_second_code": "Psi4 1.11 repeated ωB97M-V's single points for 56 small molecules drawn at random, from its own first guess and with no search for the electronic state. Of 99 adiabatic ionisation energies and affinities, 88 agree within 0.02 eV (about 0.2% of an ionisation energy, or 1% of an affinity), and 9 differ by over 0.1 eV. In 8 of those Psi4's total energies are the higher, as they would be if it stopped in a higher state. The median difference is 0.3 meV. ", "ionisation": {"vertical_ionisation_energy": {"eV": {"ωB97M-V": 9.26, "PBE0-D3(BJ)": 8.61, "r²SCAN-D4": 8.17, "B2GP-PLYP-D3(BJ)": 9.07}, "agreement": "They agree on its sign, and span 1.09 eV (12% of ωB97M-V's).", "of_which_eV": {"spin–orbit": 0.0}}, "adiabatic_ionisation_energy": {"the_ion_is": "loosely held pieces", "eV": {"ωB97M-V": 7.76, "PBE0-D3(BJ)": 7.51, "r²SCAN-D4": 7.45, "B2GP-PLYP-D3(BJ)": 7.76}, "agreement": "They agree on its sign, and span 0.31 eV (4% of ωB97M-V's).", "of_which_eV": {"zero-point": -0.07, "spin–orbit": -0.01}}, "the_ion's_relaxation_from_the_neutral's_structure_in_ωB97M-V_eV": -1.42, "the_orbital_that_is_emptied_in_ωB97M-V": {"percent_on": {"O 2p": 79, "H 1s": 14, "C 2p": 6}, "rms_radius_Å": 2.4, "without_that_electron_it_is_a": "doublet"}, "notes": ["Hf(OMe)4(NMe3)⁺ has 1 stretched or broken Hf–N bond (3.66 Å). Without the long bond, its pieces are C4H12HfO4 (Hirshfeld charge +0.13) and C3H9N (Hirshfeld charge +0.87).", "A spectrum is unlikely to show the adiabatic value, since that form is so unlike the neutral, and a barrier may lie between them.", "In the search's def2-SVP, the lowest form with the neutral's bonds is a doublet 0.1 eV higher, which may not be a minimum."]}, "attachment": {"notes": ["At the neutral's structure, Hf(OMe)4(NMe3)⁻ isn't bound in these calculations, so no vertical affinity is given.", "No form of Hf(OMe)4(NMe3)⁻ was found that holds its electron and lies less than 1 eV above Hf(OMe)4(NMe3), in ωB97X-D3(BJ) and without zero-point energy."]}, "breaking": {"a_threshold_is": "The least energy that an electron has to bring, for two parts at rest in their lowest forms. An ion can appear later than that, since no barrier or rate of breaking is calculated, and attachment happens only at the molecule's resonances, which aren't calculated either. A negative threshold means that the step gives out energy. To break a bond into neutrals or an ion pair, an electron usually has to excite the molecule first, which can take several eV more than the energy given. Only the breaks that are listed were calculated, and another, such as one within a ligand or the loss of H2 or HX, may need less.", "breaks": [{"parts": [{"species": "Hf(OMe)3(NMe3)", "name": "trimethoxo(trimethylamine)hafnium", "spins": {"Hf(OMe)3(NMe3)": "doublet", "Hf(OMe)3(NMe3)⁺": "singlet", "Hf(OMe)3(NMe3)⁻": "singlet"}, "in_ωB97M-V_eV": {"adiabatic ionisation energy": 3.8, "adiabatic electron affinity": -0.12}}, {"species": "OCH3", "name": "methoxy radical", "spins": {"OCH3": "doublet", "OCH3⁺": "singlet", "OCH3⁻": "singlet"}, "in_ωB97M-V_eV": {"adiabatic ionisation energy, to OCH3⁺ (rearranged)": 7.17, "adiabatic electron affinity": 1.46}, "notes": ["OCH3⁺ has 1 stretched or broken C–H bond (1.89 Å) and 1 new O–H contact at a bonding distance (0.98 Å).", "In the search's def2-SVP, the lowest form with the neutral's bonds is a triplet 3.5 eV higher, which may not be a minimum."]}], "thresholds": [{"bond dissociation energy at 0 K": "Hf(OMe)4(NMe3) → Hf(OMe)3(NMe3) + OCH3", "eV": {"ωB97M-V": 5.19, "PBE0-D3(BJ)": 4.91, "r²SCAN-D4": 4.92, "B2GP-PLYP-D3(BJ)": 5.25}, "agreement": "They agree on its sign, and span 0.34 eV (7% of ωB97M-V's).", "of_which_eV": {"zero-point": -0.15, "spin–orbit": 0.02}}, {"dissociative ionisation": "e⁻ + Hf(OMe)4(NMe3) → Hf(OMe)3(NMe3)⁺ + OCH3 + 2 e⁻", "eV": {"ωB97M-V": 9.0, "PBE0-D3(BJ)": 8.77, "r²SCAN-D4": 8.81, "B2GP-PLYP-D3(BJ)": 8.98}, "agreement": "They agree on its sign, and span 0.23 eV (3% of ωB97M-V's).", "of_which_eV": {"zero-point": -0.1, "spin–orbit": -0.02}, "dissociation_energy_of_Hf(OMe)4(NMe3)⁺_into_these_in_ωB97M-V_eV": 1.24}, {"dissociative ionisation": "e⁻ + Hf(OMe)4(NMe3) → Hf(OMe)3(NMe3) + OCH3⁺ (rearranged) + 2 e⁻", "eV": {"ωB97M-V": 12.37, "PBE0-D3(BJ)": 12.28, "r²SCAN-D4": 12.36, "B2GP-PLYP-D3(BJ)": 12.42}, "agreement": "They agree on its sign, and span 0.14 eV (1% of ωB97M-V's).", "of_which_eV": {"zero-point": -0.04, "spin–orbit": 0.02}, "dissociation_energy_of_Hf(OMe)4(NMe3)⁺_into_these_in_ωB97M-V_eV": 4.61}, {"dissociative attachment": "e⁻ + Hf(OMe)4(NMe3) → Hf(OMe)3(NMe3)⁻ + OCH3", "eV": {"ωB97M-V": 5.32, "PBE0-D3(BJ)": 5.08, "r²SCAN-D4": 5.09, "B2GP-PLYP-D3(BJ)": 5.33}, "agreement": "They agree on its sign, and span 0.25 eV (5% of ωB97M-V's).", "of_which_eV": {"zero-point": -0.22, "spin–orbit": 0.04}}, {"dissociative attachment": "e⁻ + Hf(OMe)4(NMe3) → Hf(OMe)3(NMe3) + OCH3⁻", "eV": {"ωB97M-V": 3.73, "PBE0-D3(BJ)": 3.54, "r²SCAN-D4": 3.53, "B2GP-PLYP-D3(BJ)": 3.75}, "agreement": "They agree on its sign, and span 0.22 eV (6% of ωB97M-V's).", "of_which_eV": {"zero-point": -0.18, "spin–orbit": 0.02}}, {"ion pair": "e⁻ + Hf(OMe)4(NMe3) → Hf(OMe)3(NMe3)⁺ + OCH3⁻ + e⁻", "eV": {"ωB97M-V": 7.53, "PBE0-D3(BJ)": 7.39, "r²SCAN-D4": 7.42, "B2GP-PLYP-D3(BJ)": 7.48}, "agreement": "They agree on its sign, and span 0.14 eV (2% of ωB97M-V's).", "of_which_eV": {"zero-point": -0.13, "spin–orbit": -0.02}}]}, {"parts": [{"species": "Hf(OMe)4", "name": "tetramethoxohafnium", "spins": {"Hf(OMe)4": "singlet", "Hf(OMe)4⁺": "doublet", "Hf(OMe)4⁻": "doublet"}, "in_ωB97M-V_eV": {"adiabatic ionisation energy": 9.12, "adiabatic electron affinity": -0.78}}, {"species": "NMe3", "name": "trimethylamine", "spins": {"NMe3": "singlet", "NMe3⁺": "doublet"}, "in_ωB97M-V_eV": {"adiabatic ionisation energy": 7.72}, "notes": ["No form of NMe3⁻ was found that holds its electron and lies less than 1 eV above NMe3, in ωB97X-D3(BJ) and without zero-point energy."]}], "thresholds": [{"bond dissociation energy at 0 K": "Hf(OMe)4(NMe3) → Hf(OMe)4 + NMe3", "eV": {"ωB97M-V": 0.81, "PBE0-D3(BJ)": 0.7, "r²SCAN-D4": 0.75, "B2GP-PLYP-D3(BJ)": 0.85}, "agreement": "They agree on its sign, and span 0.15 eV (19% of ωB97M-V's).", "of_which_eV": {"zero-point": -0.08, "spin–orbit": -0.02}}, {"dissociative ionisation": "e⁻ + Hf(OMe)4(NMe3) → Hf(OMe)4⁺ + NMe3 + 2 e⁻", "eV": {"ωB97M-V": 9.93, "PBE0-D3(BJ)": 9.64, "r²SCAN-D4": 9.5, "B2GP-PLYP-D3(BJ)": 10.02}, "agreement": "They agree on its sign, and span 0.52 eV (5% of ωB97M-V's).", "of_which_eV": {"zero-point": -0.13, "spin–orbit": 0.0}, "dissociation_energy_of_Hf(OMe)4(NMe3)⁺_into_these_in_ωB97M-V_eV": 2.17}, {"dissociative ionisation": "e⁻ + Hf(OMe)4(NMe3) → Hf(OMe)4 + NMe3⁺ + 2 e⁻", "eV": {"ωB97M-V": 8.53, "PBE0-D3(BJ)": 8.26, "r²SCAN-D4": 8.22, "B2GP-PLYP-D3(BJ)": 8.55}, "agreement": "They agree on its sign, and span 0.33 eV (4% of ωB97M-V's).", "of_which_eV": {"zero-point": -0.12, "spin–orbit": -0.02}, "dissociation_energy_of_Hf(OMe)4(NMe3)⁺_into_these_in_ωB97M-V_eV": 0.77}, {"dissociative attachment": "e⁻ + Hf(OMe)4(NMe3) → Hf(OMe)4⁻ + NMe3", "eV": {"ωB97M-V": 1.58, "PBE0-D3(BJ)": 1.4, "r²SCAN-D4": 1.36, "B2GP-PLYP-D3(BJ)": 1.67}, "agreement": "They agree on its sign, and span 0.31 eV (20% of ωB97M-V's).", "of_which_eV": {"zero-point": -0.15, "spin–orbit": 0.05}}, {"ion pair": "e⁻ + Hf(OMe)4(NMe3) → Hf(OMe)4⁻ + NMe3⁺ + e⁻", "eV": {"ωB97M-V": 9.31, "PBE0-D3(BJ)": 8.96, "r²SCAN-D4": 8.82, "B2GP-PLYP-D3(BJ)": 9.37}, "agreement": "They agree on its sign, and span 0.55 eV (6% of ωB97M-V's).", "of_which_eV": {"zero-point": -0.19, "spin–orbit": 0.05}}]}], "notes": ["In ωB97M-V the lowest dissociative ionisation here is e⁻ + Hf(OMe)4(NMe3) → Hf(OMe)4 + NMe3⁺ + 2 e⁻, at 8.53 eV. It's the lowest in the other methods too.", "In ωB97M-V the lowest dissociative attachment here is e⁻ + Hf(OMe)4(NMe3) → Hf(OMe)4⁻ + NMe3, at 1.58 eV. It's the lowest in the other methods too."]}, "structures": [{"species": "Hf(OMe)4(NMe3)", "spin": "singlet", "in_ωB97X-D3(BJ)": {"parts": [{"part": "Hf", "count": 1, "Hirshfeld_charge_e": 0.77}, {"part": "OMe", "count": 3, "distances_Å": {"Hf–O": 1.983}, "Hirshfeld_charge_e": -0.25}, {"part": "OMe", "count": 1, "distances_Å": {"Hf–O": 1.94}, "Hirshfeld_charge_e": -0.23}, {"part": "NMe3", "count": 1, "distances_Å": {"Hf–N": 2.433}, "Hirshfeld_charge_e": 0.22}], "angles_degrees": {"N–Hf–O": [82, 180], "O–Hf–O": [98, 118]}, "zero_point_energy_eV": 7.892, "atoms_Å": "Hf 0.000 0.000 0.000; C 2.540 -0.424 1.854; O 1.181 -0.461 1.525; H 2.712 0.204 2.748; H 3.152 -0.013 1.029; H 2.918 -1.439 2.081; C -0.441 -2.037 -2.394; O -0.675 -1.481 -1.132; H 0.370 -1.509 -2.931; H -0.153 -3.101 -2.308; H -1.350 -1.986 -3.022; C 2.323 1.159 -2.086; O 1.357 0.677 -1.209; H 2.324 0.584 -3.031; H 3.333 1.085 -1.644; H 2.139 2.220 -2.336; C -1.105 2.951 -0.368; O -1.098 1.646 0.135; H -0.250 3.135 -1.046; H -2.034 3.149 -0.936; H -1.051 3.690 0.453; C -3.020 -0.748 0.854; N -1.708 -0.843 1.514; C -1.701 -0.029 2.740; C -1.408 -2.246 1.840; H -3.821 -1.124 1.518; H -3.217 0.301 0.599; H -2.999 -1.343 -0.069; H -0.709 -0.093 3.207; H -1.905 1.018 2.476; H -2.468 -0.386 3.453; H -0.417 -2.300 2.311; H -1.395 -2.833 0.912; H -2.167 -2.660 2.529"}}, {"species": "Hf(OMe)4(NMe3)⁺", "spin": "doublet", "⟨S²⟩_in_ωB97M-V": 0.75, "starts_relaxed": {"by the learned potential": 40, "by DFT": 3}, "in_ωB97X-D3(BJ)": {"parts": [{"part": "Hf", "count": 1, "Hirshfeld_charge_e": 0.87, "Hirshfeld_spin": 0.01}, {"part": "OMe", "count": 3, "distances_Å": {"Hf–O": 1.953}, "Hirshfeld_charge_e": -0.2, "Hirshfeld_spin": 0.0}, {"part": "OMe", "count": 1, "distances_Å": {"Hf–O": 1.905}, "Hirshfeld_charge_e": -0.15, "Hirshfeld_spin": 0.0}, {"part": "NMe3", "count": 1, "distances_Å": {"Hf–N": 3.664}, "Hirshfeld_charge_e": 0.87, "Hirshfeld_spin": 0.99}], "angles_degrees": {"N–Hf–O": [66, 180], "O–Hf–O": [104, 114]}, "zero_point_energy_eV": 7.822, "atoms_Å": "Hf 0.000 0.000 0.000; C 1.720 -0.858 2.648; O 0.707 -0.690 1.685; H 1.613 -0.114 3.457; H 2.720 -0.738 2.200; H 1.664 -1.867 3.092; C -1.324 -2.504 -1.640; O -1.061 -1.475 -0.715; H -0.860 -2.291 -2.616; H -0.929 -3.467 -1.272; H -2.412 -2.610 -1.796; C 2.315 1.152 -2.072; O 1.331 0.662 -1.192; H 3.308 0.772 -1.780; H 2.335 2.253 -2.045; H 2.100 0.826 -3.102; C -1.973 2.575 0.424; O -1.327 1.329 0.536; H -1.324 3.318 -0.070; H -2.900 2.480 -0.168; H -2.235 2.963 1.424; C -3.563 -0.942 1.302; N -2.564 -1.267 2.290; C -2.151 -0.273 3.251; C -1.911 -2.553 2.259; H -4.363 -1.700 1.341; H -3.961 0.063 1.479; H -3.076 -0.994 0.310; H -1.397 -0.688 3.928; H -1.733 0.580 2.685; H -3.037 0.074 3.807; H -0.839 -2.375 2.054; H -2.348 -3.184 1.477; H -2.006 -3.025 3.251"}}], "run_times": ["ωB97X-D3(BJ) relaxations of a neutral species, with its vibrations, and its single points in four functionals and with spin–orbit coupling, and its ions at that structure, its Hartree–Fock orbitals and its dipole in small fields, in PySCF, 3 runs (21 to 34 atoms): 1,127 to 5,234 s each on 16 vCPUs (AMD EPYC).", "search over the ions' shapes, conformers and spins, with the learned potential OrbMol-v2, 5 runs (5 to 34 atoms): 34 to 330 s each on 4 vCPUs (AMD EPYC).", "ωB97X-D3(BJ) relaxations of a cation, with its vibrations, and its single points in four functionals and with spin–orbit coupling, in PySCF, 3 runs (21 to 34 atoms): 1,660 to 5,130 s each on 16 vCPUs (AMD EPYC).", "ωB97X-D3(BJ) relaxations of an anion, in PySCF (34 atoms): 1,805 s on 16 vCPUs (AMD EPYC).", "ωB97X-D3(BJ) relaxations of a cation, with a single point in ωB97M-V, in PySCF (34 atoms): 288 s on 16 vCPUs (AMD EPYC).", "search over shapes, conformers and spins, with the learned potential OrbMol-v2 (29 atoms): 162 s on 4 vCPUs (AMD EPYC).", "ωB97X-D3(BJ) relaxations of an anion, with its vibrations, and its single points in four functionals and with spin–orbit coupling, in PySCF, 3 runs (21 to 29 atoms): 1,097 to 2,779 s each on 16 vCPUs (AMD EPYC, Intel Xeon).", "ωB97X-D3(BJ) relaxations of a neutral species, with its vibrations, and its single points in four functionals and with spin–orbit coupling, and its ions at that structure, its Hartree–Fock orbitals and its dipole in small fields, in PySCF, 2 runs (5 to 13 atoms): 64 to 304 s each on 4 vCPUs (AMD EPYC).", "ωB97X-D3(BJ) relaxations of a cation, with its vibrations, and its single points in four functionals and with spin–orbit coupling, in PySCF, 2 runs (5 to 13 atoms): 71 to 242 s each on 4 vCPUs (AMD EPYC).", "ωB97X-D3(BJ) relaxations of an anion, with its vibrations, and its single points in four functionals and with spin–orbit coupling, in PySCF (5 atoms): 70 s on 4 vCPUs (AMD EPYC).", "ωB97X-D3(BJ) relaxations of an anion, in PySCF (13 atoms): 129 s on 4 vCPUs (AMD EPYC)."]}